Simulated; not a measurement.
{"formula": "SrSiN2", "space_group": "P2_1/c", "property": "point defect", "of": {"defect": "interstitial Si"}, "method": {"name": "r²SCAN supercell at one k-point, searched from several starting structures in PBEsol, relaxed in VASP, given its energies by single points in our DFT code, corrected for its size, and set against HSE06's band edges", "program": "VASP 6.6.1 for the supercells' structures, with our DFT code for their energies, our DFT code for the band edges and the permittivity, and pydefect 0.10.1 for the correction", "known_error": "This sort of defect wasn't checked systematically, but donors' levels deeper than 0.1 eV were 0.4 eV from measured ones on average, and anion vacancies' 0.6 eV; formation energies were 0.5 eV off for Schottky and Frenkel pairs, nearly all in halides, and a like calculation of neutral oxygen vacancies was 0.8 eV off. All those tests but the oxygen vacancies' had VASP's energies for the supercells, and not our DFT code's. The cells weren't relaxed again in our DFT code, which would usually change the energies only slightly. A capture's relaxation and emission peak are more sensitive to that."}, "notes": ["N₂ is taken as no richer than at 1000 K and 1 bar, and all else is at 0 K.", "The remaining notes are on the crystal's structure and ground state.", "The gap in r²SCAN is typically 20 to 30% too narrow, by our tests."], "caution": "Some of these results are doubtful; see the notes after them.", "structure": {"cell": {"a": 5.995, "b": 7.273, "c": 5.509, "beta": 113.49}, "sites": [["Sr", "4e", 0.1617, 0.0707, 0.3241], ["Si", "4e", 0.3926, 0.6413, 0.4343], ["N", "4e", 0.2819, 0.7274, 0.1188], ["N", "4e", 0.2932, 0.0899, 0.9162]], "relaxed_in": "r²SCAN", "starting_structure": "a measured one from the Crystallography Open Database"}, "values": {"host_band_gap_eV": 4.08, "stable_charges": [4, 2, 1, 0], "further_charges_may_be_stable": true, "transition_levels": [{"charges": "+4/+2", "above_valence_band_eV": 0.73, "below_conduction_band_eV": 3.34}, {"charges": "+2/+1", "above_valence_band_eV": 1.98, "below_conduction_band_eV": 2.1}, {"charges": "+1/0", "above_valence_band_eV": 2.55, "below_conduction_band_eV": 1.52}], "formation_energy_with_fermi_level_at_valence_band_top_eV": {"+4": 0.03, "+3": 0.99, "+2": 1.49, "+1": 3.47, "0": 6.02}, "formation_energy_with_fermi_level_in_mid_gap_eV": 5.51, "growth_for_these_energies": {"favours_the_defect": "most", "chemical_potentials_from_elements_at_0_K_eV": {"Si": -0.27}, "in_equilibrium_with": ["solid Sr₂Si₅N₈ from the Materials Project", "solid SrSi from the Materials Project"]}, "opposite_growth": {"chemical_potentials_from_elements_at_0_K_eV": {"Si": -2.72}, "in_equilibrium_with": ["N₂ gas at 1000 K and 1 bar", "solid Sr₅Si₂N₆ from the Materials Project"], "adds_to_formation_energy_eV": 2.45}, "unpaired_electrons": {"+4": 0, "+2": 0, "+1": 1, "0": 0}, "capture_of_a_carrier": {"charge_before": 2, "captures": "electron", "zero_phonon_line_eV": 2.1, "relaxation_energy_eV": 1.59, "mean_phonon_energy_meV": 33, "huang_rhys_factor": 48.4, "classical_barrier_to_nonradiative_capture_eV": 0.04, "emission_peak_if_radiative_eV": null, "emission_width_at_300_K_eV": null}}, "ground_state": {"method": "r²SCAN", "program": "our DFT code", "energy_above_hull_meV_per_atom": 0, "magnetic_order": "none"}, "notes_on_the_results": {"notes": ["Charges from +4 to 0 were calculated, in a supercell of 64 atoms whose images lie 9.6 Å apart. There, at one mean-value k-point, away from Γ, VASP relaxed a range of defect structures with PBEsol, and then, with r²SCAN, the best at each charge that the defect held. A relaxation stops, often at its first step in the second functional, once it is predicted to gain under 4 meV more in the first or 8 meV in the second, and that gain is counted. One that runs out of steps may have up to 50 meV left. The size correction (after Kumagai and Oba) uses a static permittivity of 13.7 to 16.0 by axis.", "Aligned by the mean electrostatic potential, HSE06's valence-band top lies 0.58 eV below r²SCAN's, and its conduction-band bottom 0.09 eV above r²SCAN's, whose gap is 3.41 eV with the supercell's settings. Unless it is said below, a deep level stays put while those edges move, so its depth changes by that edge's shift.", "The formation energies and levels are from single points in our DFT code with r²SCAN, at the same k-point, on the structures that VASP relaxed: the perfect cell's and the defect's at charges of +4, +3, +2, +1 and 0. The elements' energies are our DFT code's too, as the chemical potentials are. The structures, the spins, the orbitals that decide which states count and the relaxation that follows a capture are VASP's. So are r²SCAN's own gap and band edges above, and the energy by which the perfect crystal traps a carrier, which therefore compares only roughly with the energies here. The further structures were compared by VASP's energies too.", "The level (+4/+2) takes more than one electron at once (negative U), and there the charge +3 lies 0.24 eV higher.", "At a charge of +2, it has 3 N at 1.82 to 1.89 Å, and one Sr atom has moved 1.1 Å away from it. At a charge of +1, with one unpaired electron and 44% of the atoms' spin on one Si, it has 2 N at 1.81 to 1.84 Å, and one Sr atom has moved 1.2 Å away from it. At a charge of +4, it has 4 N at 1.72 to 1.84 Å, and 2 N atoms have moved 0.8 to 0.9 Å towards it. At a charge of 0, it has 2 N at 1.90 Å, and one Sr atom has moved 1.1 Å away from it.", "From its element at 0 K, whatever else that would form, it costs 0.27 eV less.", "At a charge of +2 the defect can capture an electron from the conduction-band bottom, which frees 2.10 eV. The atoms then move, by 6.3 amu^½ Å in mass-weighted distance, and give 1.59 eV to phonons, so the emission peaks at 0.51 eV. Of that relaxation, 0.31 eV is the correction for the cell's size, mostly for the ions' polarisation beyond it. The motion and its forces are only those within the cell. By the forces that set off that motion, the phonons' mean energy is 33 meV, and so the Huang–Rhys factor is 48. That makes the band 0.54 eV wide at half its height in the cold, and 0.72 eV at 300 K. The two states' parabolas cross 0.04 eV up, which is the classical barrier to capture without light. Any error in HSE06's gap passes into these energies. Stiff modes rule the phonons' mean energy, so the Huang–Rhys factor is a lower bound. By these energies so much of what the capture frees goes to phonons that it would hardly give light, so its peak and width are only for information. The electron is taken from its band's edge, though by this method it first traps itself in this crystal, by perhaps 0.21 eV, which would lower the zero-phonon line by as much. In our tests in GaN, this method's emission peaks were 0.15 to 0.9 eV too low.", "No run was made at a negative charge, since the search stops where PBEsol shows no level of the defect's own for more electrons, so such a state isn't ruled out. Its structures include those of a second search, for the crystal's doping limits, which chooses its own starting structures and charges. That search found the best at a charge of +3. Each of those new best structures, as PBEsol had it, was also relaxed at the charges beside its own, which gave no clearly lower state in which the defect holds its charge. Such a structure was kept in place of the first search's only if r²SCAN put it over 0.05 eV lower, both with and without the size correction and the band edges' moves.", "The size correction reaches 3.0 eV, so the energy at a charge of +4 and +3 is less sure. Each charge's spin was chosen in PBEsol, at a k-point that splits degenerate levels, so a higher one may be the true one. Only its likeliest places were calculated, so a lower one may have been missed. Only the nearest neighbours are listed, so longer bonds may be left out. HSE06 often makes so wide a gap too narrow, by a few tenths of an eV or, in the widest, by over 2 eV, so levels may lie further from one edge or both than is given, and one just inside the true gap may be missed. The edges' error also passes into the formation energies of charged states, and of those with a shallow or localised carrier."]}, "run_times": {"this_property": ["Our DFT code, r²SCAN single point, 7 runs: from 7 s (16 atoms, 48 k-points) to 41 s (65 atoms, 1 k-point, spin-polarised, charged cell) on 4 vCPUs, summing to 2.6 min.", "Our DFT code, HSE06 single point with band energies (16 atoms, 24 k-points, bands at 3 k-points): 47 s on 16 vCPUs (AMD EPYC).", "Our DFT code, r²SCAN single point with band energies (16 atoms, 90 k-points, bands at 4 k-points): 13 s on 4 vCPUs (AMD EPYC).", "Our DFT code, r²SCAN DFPT Γ-point phonons, permittivity and Born charges with their ground state (16 atoms, 48 k-points, further k-points of its own for the field's response): 28 s on 16 vCPUs (AMD EPYC).", "pydefect, finite-size charge corrections, 26 runs: 2 to 4 s each on 4 vCPUs (AMD EPYC), summing to 65 s.", "A calculation may also rest on runs that weren't added for it.", "Its runs, timed or not, include those on the perfect crystal, and any on an element, but not those behind its hull of competing phases."]}}